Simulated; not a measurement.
{"formula": "Ba3As2P4O16", "space_group": "C2/c", "property": "point defect", "of": {"defect": "interstitial H"}, "method": {"name": "DD-RSH-CAM supercell at one k-point, with the atoms held where r²SCAN left them after a search in PBEsol, and corrected for its size", "program": "VASP 6.6.1, with our DFT code for the band gap and the permittivities, and pydefect 0.10.1 for the correction", "known_error": "Hydrogen's levels were 0.13 eV from measured ones on average in eight semiconductors, though in wide gaps it came out deep where a shallow state is also seen."}, "notes": ["Charges from +1 to −3 were calculated, in a supercell of 100 atoms whose images lie 11.2 Å apart. There, at one mean-value k-point, away from Γ, VASP relaxed 17 defect structures with PBEsol, and then, with r²SCAN, the best at each charge that the defect held. A relaxation stops, often at its first step in the second functional, once it is predicted to gain under 4 meV more in the first or 8 meV in the second, and that gain is counted. One that runs out of steps may have up to 50 meV left. The size correction (after Kumagai and Oba) uses a static permittivity of 7.0 to 10.0 by axis.", "The study in r²SCAN has these doubts. A charge more negative than −1 would be unusual for this defect, and isn't counted. Its last electrons may be trapped on the host's atoms beside it. Whether a charge more negative than −1 is stable isn't known, since that turns on an energy that this method can't give. The hybrid ran only on its structures, so a level beside a charge of −2 isn't settled here either.", "Only its likeliest places were calculated, so a lower one may have been missed. Only the nearest neighbours are listed, so longer bonds may be left out.", "In our tests on nine oxides of Zn, Cd or main-group metals, DD-RSH-CAM's gap was always wider than the measured one, by 0.7 eV on average. So this gap may be too wide, and levels may lie nearer one edge or both than is given.", "The remaining notes are on the crystal's structure and ground state.", "The gap in r²SCAN is typically 20 to 30% too narrow, by our tests."], "caution": "Some of these results are doubtful; see the notes after them.", "structure": {"cell": {"a": 20.761, "b": 8.51, "c": 8.934, "beta": 107.73}, "sites": [["Ba", "4e", 0, 0.0321, 0.25], ["Ba", "8f", 0.2125, 0.0695, 0.7742], ["As", "8f", 0.0946, 0.4818, 0.6779], ["P", "8f", 0.1185, 0.2011, 0.0099], ["P", "8f", 0.1413, 0.3057, 0.4436], ["O", "8f", 0.0657, 0.2972, 0.3834], ["O", "8f", 0.0838, 0.07, 0.072], ["O", "8f", 0.0844, 0.3641, 0.0389], ["O", "8f", 0.1027, 0.1924, 0.8319], ["O", "8f", 0.163, 0.381, 0.6169], ["O", "8f", 0.1647, 0.4337, 0.339], ["O", "8f", 0.1823, 0.1588, 0.4561], ["O", "8f", 0.1945, 0.2054, 0.0928]], "relaxed_in": "r²SCAN", "starting_structure": "a guess, made by putting other elements into another crystal's structure, and relaxing or resizing it with learned potentials"}, "values": {"host_band_gap_eV": 8.4, "stable_charges": [1, -1], "further_charges_may_be_stable": true, "transition_levels": [{"charges": "+1/-1", "above_valence_band_eV": 5.0, "below_conduction_band_eV": 3.39}]}, "ground_state": {"method": "r²SCAN", "program": "our DFT code", "energy_above_hull_meV_per_atom": 0, "magnetic_order": "none"}, "notes_on_the_results": {"notes": ["VASP then ran DD-RSH-CAM on five of the defect's structures and on the perfect cell, with the atoms held. Those are the states that were stable in r²SCAN or might become so, and the hybrid hasn't tested any other charge. The valence-band top is the perfect cell's highest level, moved by r²SCAN's step from its k-point to the true top, and the gap of 8.4 eV is DD-RSH-CAM's by our DFT code. DD-RSH-CAM's share of exact exchange falls from 100% at short range to 34% at long range, which is the inverse of the crystal's electronic permittivity, and is half way between at 0.4 Å.", "As the Fermi level rises through the gap, the defect's charge seems to go from +1 to −1, then −2, then −3. (+1/−1) lies 5.00 eV above the valence-band top and 3.39 eV below the conduction-band bottom. It takes more than one electron at once (negative U), and there the charge 0 lies 0.85 eV higher. (−1/−2) isn't settled, and came out 6.16 eV above the valence-band top and 2.24 eV below the conduction-band bottom. (−2/−3) isn't settled, and came out 7.06 eV above the valence-band top and 1.34 eV below the conduction-band bottom.", "Counting from the valence-band top, the study from r²SCAN's energies, in HSE06's gap of 6.2 eV, has (+1/−1) at 3.45 eV; (−1/−2) at 4.64 eV; (−2/−3) at 5.44 eV. That puts (+1/−1) 2.71 eV, (−1/−2) 1.53 eV and (−2/−3) 0.73 eV below HSE06's conduction-band bottom. Not all of that study's levels are settled.", "At a charge of +1, it has 1 O at 1.04 Å. At a charge of −1, it has 1 As at 1.52 Å. At a charge of −2, with one unpaired electron and 75% of the atoms' spin on one As, it has 1 As at 1.51 Å. At a charge of −3, it has 1 As at 1.54 Å, and one As atom has moved 1.2 Å towards it.", "At a charge of −3, DD-RSH-CAM leaves a force of 1.2 eV/Å, net of any in the perfect cell, on an atom, so that state might gain up to some tenths of an eV by relaxing."]}, "run_times": {"this_property": ["Our DFT code, r²SCAN DFPT permittivity and Born charges with their ground state (50 atoms, 15 k-points, further k-points of its own for the field's response): 64 s on 16 vCPUs (Intel Xeon).", "Our DFT code, RPA@r²SCAN dielectric matrix at one q-point with its ground state (50 atoms, 1 k-point, 3,136 empty bands, 100 eV screening cutoff): 2.5 min on 16 vCPUs (AMD EPYC).", "Our DFT code, DD-RSH-CAM single point (50 atoms, 9 k-points): 4.7 min on 16 vCPUs (AMD EPYC).", "Our DFT code, DD-RSH-CAM's screened stand-in single point with band energies (50 atoms, 9 k-points, bands at 3 k-points): 8.0 min on 16 vCPUs (Intel Xeon).", "Our DFT code, r²SCAN single point (50 atoms, 15 k-points): 16 s on 16 vCPUs (Intel Xeon).", "Our DFT code, HSE06 single point with band energies (50 atoms, 9 k-points, bands at 3 k-points): 8.6 min on 16 vCPUs (Intel Xeon).", "Our DFT code, r²SCAN single point with band energies (50 atoms, 36 k-points, bands at 4 k-points): 11 s on 16 vCPUs (AMD EPYC).", "Our DFT code, r²SCAN DFPT Γ-point phonons, permittivity and Born charges with their ground state (50 atoms, 15 k-points, further k-points of its own for the field's response): 4.7 min on 16 vCPUs (Intel Xeon).", "pydefect, finite-size charge corrections, 25 runs: 2 to 4 s each on 4 vCPUs (AMD EPYC), summing to 61 s.", "Its runs, timed or not, include those on the perfect crystal, and the semilocal search for the defect's structures."]}}